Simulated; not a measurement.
{"step": "MoOI2* → MoI2* + O*", "face": "Mo(321)", "about": "Part of a network of reactions for the thermal atomic layer deposition of Mo on itself. The slab was cut from the crystal at rev-vdW-DF2's lattice (a = 3.149 Å), and is 8.2 Å thick, with its lowest 45% of atoms held. It has narrow (110) terraces, between close-packed steps. In rev-vdW-DF2's tests of this slab with Cl, CO and an adatom, a finer k-mesh than the energies' moved an energy of adsorption by up to 0.02 eV (0.9%), a wider cell (where the site was the same) by 0.010 eV (0.5%), and more held layers by 0.007 eV (0.4%), where the percentages are of those energies' mean size.", "method": "Plane-wave PAW DFT in our DFT code. rev-vdW-DF2 made the structures and vibrations, from starts that learned potentials proposed, and r²SCAN+rVV10, optB88-vdW and RPBE are single points on those structures. optB88-vdW is close kin to rev-vdW-DF2, so their agreement shows little, and RPBE has no dispersion, so it binds large fragments too weakly. A star marks what is adsorbed. Each fragment is alone in its cell on a clean face, where a film that grows is crowded and rough. Energies are electronic, with no zero-point energy unless they say so. The slab is Mo66, with its lowest 30 atoms held, in a cell of 1.11 nm² by 25 Å, with a dipole correction. Its k-mesh is 2×2 shifted for structures and 3×3 for energies, which are extrapolated from a Gaussian smearing of 0.2 eV. Each energy had a search for lower electronic states. rev-vdW-DF2's also tested for a magnet, and the other methods have spin only where it found one. Wavenumbers are with the slab held still, so by the reduced mass the stretch of a bond to one of its atoms is too low, by up to about half where that atom is much the lighter. Reactants and products are each at their lowest found, and apart, from runs that aren't among those timed here. Atoms count as bonded within 1.22 times the sum of their covalent radii plus 0.1 Å, and hollows of different stacking aren't told apart.", "search": "The learned potential PET-MAD began 18 scans and 40 guesses with the bonds half made, and refined the lowest, which it also tried at 24 other places. Another learned potential climbed from 32 copies of the lowest tops. A second search began from a low pose of MoOI2* that DFT had relaxed, and DFT also tried pulling that apart. DFT tried 3 of the lowest paths, and a lower one may exist. Moves between sites and conformers are taken to be faster than the step. One calculator jumped between all these structures, which is the likely cause of any warning on its trajectory's energy.", "known_errors": ["Against 15 barriers of small molecules on Ru, Rh, Ir and NiAl, derived from measurements (three are those of functionals that match molecular beams, one of them RPBE), the mean absolute error was 0.41 eV (46% of the mean size) in rev-vdW-DF2, 0.50 (55%) in r²SCAN+rVV10, 0.35 (39%) in optB88-vdW and 0.16 (18%) in RPBE. On average rev-vdW-DF2 put the 7 from the gas 0.56 eV (77%) too low, the 5 splittings on the surface 0.29 eV (31%) too low and the 3 recombinations 0.28 eV (22%) too high. In rev-vdW-DF2, 29 differences between them of over 0.2 eV (0.87 on average) were 58% off, and 86% had the right sign. So rev-vdW-DF2 missed our pass mark (0.2 eV and 25%, with differences under 50% off and 85% right in sign). RPBE met it. Trends between faces are barely tested. No measured case had a halogen, a precursor or a large ligand, or was on Mo or a silicide.", "In all 26 whole reactions that were checked against tabulated enthalpies (of metal halides, carbonyls and RuO₄), all four methods put the way from the gaseous precursor to the film too far uphill, by a mean 1.6 to 1.9 eV a molecule (47% to 57% of the mean size). Their spread doesn't show this error, and how it's shared among the steps is unknown.", "A random 162 steps were searched again on PET-MAD alone, about three times as hard and from another seed. In rev-vdW-DF2 its top was over 0.1 eV lower (about 14% of a typical barrier) in 24, and that much higher in 11. Only 10 of the lower ones were converged saddles that lead to the products, and those were at most 0.5 eV lower.", "As a test of the program alone, VASP made r²SCAN+rVV10 single points on the same structures for 1099 steps of smaller fragments without spin. Its barriers differed from our DFT code's by a mean 0.004 eV (0.6% of their mean size), and by at most 0.03."], "outcome": "The top is a saddle that was converged on DFT's forces, with a negative curvature along its mode. DFT relaxations from its two sides gave the structures before and after it. Those could stop at 0.05 eV/Å, so either may be a shelf and no true minimum.", "top_above_the_reactants_eV": {"rev-vdW-DF2": 0.58, "r²SCAN+rVV10": 0.65, "optB88-vdW": 0.53, "RPBE": 0.55, "range": "0.12 eV, 21% of their mean size (0.12 eV without RPBE)"}, "reaction_energy_eV": {"rev-vdW-DF2": -0.27, "r²SCAN+rVV10": -0.32, "optB88-vdW": -0.29, "RPBE": -0.38, "range": "0.11 eV, 35% of their mean size (0.05 eV without RPBE)", "signs": "agree"}, "rates": {"about": "By transition-state theory, at kT/h over the highest in free energy of the top and the two sides, with no tunnelling, diffusion or count of equivalent paths. Where two fragments meet, a constant is per site, and is to be multiplied by both coverages. The adsorbate's atoms vibrate harmonically on a rigid slab, with imaginary modes and those under 50 cm⁻¹ raised to that, which understates the entropy of what is loosely bound.", "°C": [200, 300, 400], "forward": {"rev-vdW-DF2_zero_point_change_to_the_top_eV": -0.02, "rev-vdW-DF2_prefactor_over_the_top_at_300_°C_per_s": "4.4e+12", "log10_rate_constant_per_s": {"rev-vdW-DF2": [6.6, 7.7, 8.5], "r²SCAN+rVV10": [5.9, 7.1, 7.9], "optB88-vdW": [7.2, 8.1, 8.8], "RPBE": [7.0, 8.0, 8.7], "range": [1.3, 1.0, 0.9], "range_without_RPBE": [1.3, 1.0, 0.9]}}, "backward": {"rev-vdW-DF2_zero_point_change_to_the_top_eV": -0.02, "rev-vdW-DF2_prefactor_over_the_top_at_300_°C_per_s": "5.0e+12", "log10_rate_constant_per_s": {"rev-vdW-DF2": [3.8, 5.4, 6.5], "r²SCAN+rVV10": [2.5, 4.3, 5.6], "optB88-vdW": [4.2, 5.7, 6.8], "RPBE": [3.0, 4.7, 5.9], "range": [1.7, 1.4, 1.2], "range_without_RPBE": [1.7, 1.4, 1.2]}}}, "in_rev-vdW-DF2": {"apart": {"MoOI2*": "Mo to 6 Mo; I to 3 Mo (×2); O to 2 Mo", "MoI2*": "Mo to 6 Mo; I to 2 Mo; I to 3 Mo", "O*": "O to 3 Mo"}, "along_the_path": {"before": {"eV_against_the_top_on_the_structures_mesh": -0.18, "parting_Mo1–O4_Å": 2.08, "bonded": "Mo to 6 Mo; I to 3 Mo; I to 1 Mo; O to 2 Mo"}, "top": {"eV_against_the_top_on_the_structures_mesh": 0.0, "parting_Mo1–O4_Å": 2.61, "bonded": "Mo to 6 Mo; I to 3 Mo; I to 1 Mo; O to 2 Mo"}, "after": {"eV_against_the_top_on_the_structures_mesh": -0.49, "parting_Mo1–O4_Å": 3.71, "bonded": "Mo to 6 Mo; I to 3 Mo (×2); O to 2 Mo"}}, "at_the_top": {"bonds_to_the_slab_Å": {"Mo1–Mo(s)": [2.53, 2.55, 2.6, 2.95, 3.11, 3.17], "I2–Mo(s)": [2.9, 2.92, 2.95], "I3–Mo(s)": [2.86], "O4–Mo(s)": [1.98, 2.0]}, "own_bonds_Å": {"Mo1–I2": 3.23, "Mo1–I3": 2.76}, "bader_charge_e": -1.56, "bader_charges_e": {"Mo1": 0.31, "I2": -0.4, "I3": -0.41, "O4": -1.05}, "work_function_eV": {"clean": 4.45, "with_it": 4.44}, "d_band_centre_of_the_bonded_atoms_when_clean_eV": -0.19, "largest_move_of_a_slab_atom_Å": 0.18, "wavenumbers_cm-1": "128i 21 46 58 65 101 108 134 151 190 296 529", "structure_Å": "Mo1 0.00 0.00 0.80; I2 3.05 0.15 1.85; I3 -0.93 2.28 2.05; O4 0.38 -2.52 1.35; Mo(s) -1.07 0.42 -1.46; Mo(s) 0.98 -1.47 -1.57; Mo(s) -0.08 2.84 -0.62; Mo(s) 1.89 0.95 -0.71; Mo(s) -1.10 -2.19 0.07; Mo(s) -3.00 -0.35 0.06; Mo(s) 3.94 -0.93 -0.69; Mo(s) 4.89 1.51 -0.02; Mo(s) 0.97 -3.97 0.12"}}, "doubts": ["Some of these results are doubtful; see the notes after them."], "notes_on_the_results": {"doubts": ["MoOI2* is 0.18 eV higher in rev-vdW-DF2 in the lowest pose found with no bond past the usual limit."]}, "run_times": ["a search for a fragment's poses with the learned potential PET-MAD (70 atoms): 458 s on 16 vCPUs (Intel Xeon).", "a search for a step's saddles with the learned potential PET-MAD, 2 runs (70 atoms): 354 to 762 s each on 16 vCPUs (AMD EPYC, Intel Xeon).", "rev-vdW-DF2 search for a saddle and its ends in our DFT code, with the learned potential PET-MAD choosing the steps, 5 runs (70 atoms): 365 to 2,233 s each on 16 vCPUs (AMD EPYC, Intel Xeon).", "rev-vdW-DF2 relaxation of a slab in our DFT code (66 atoms): 29 s on 16 vCPUs (AMD EPYC).", "rev-vdW-DF2 single point on a slab in our DFT code, with a search for lower electronic states, 3 runs (66 to 70 atoms): 16 to 300 s each on 16 vCPUs (AMD EPYC).", "r²SCAN+rVV10 single point on a slab in our DFT code, with a search for lower electronic states, 2 runs (66 to 70 atoms): 117 to 243 s each on 16 vCPUs (AMD EPYC, Intel Xeon).", "optB88-vdW single point on a slab in our DFT code, with a search for lower electronic states, 2 runs (66 to 70 atoms): 36 to 48 s each on 16 vCPUs (AMD EPYC).", "RPBE single point on a slab in our DFT code, with a search for lower electronic states, 2 runs (66 to 70 atoms): 34 to 64 s each on 16 vCPUs (AMD EPYC, Intel Xeon).", "searches for saddles and their ends with a learned potential, and not DFT (70 atoms): 22 s on one shared H100.", "rev-vdW-DF2 relaxation of a held top in our DFT code, with the learned potential PET-MAD choosing the steps (70 atoms): 153 s on 16 vCPUs (Intel Xeon).", "rev-vdW-DF2 force constants of an adsorbate by finite differences in our DFT code (70 atoms): 380 s on 16 vCPUs (AMD EPYC)."]}